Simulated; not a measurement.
{"formula": "Ce3Ni2Sn7", "space_group": "Cmmm", "property": "electric field gradients and quadrupole couplings", "method": {"name": "r²SCAN", "program": "our DFT code", "known_error": "In our tests on 74 crystals, none a known magnet or with a U, 83 quadrupole couplings lay typically 10% from the measured ones, but small ones can be far off, and in four salts with nearly degenerate d orbitals Fe's Mössbauer splittings were mostly 1.6 to 3 times too large."}, "notes": ["The gradients are for atoms at rest. Vzz is the tensor's principal value of largest size. A coupling is the size of eQVzz/h, for the isotope's tabulated quadrupole moment Q (Stone, IAEA, INDC(NDS)-0833, 2021). A site's number counts its element's sites in the structure's order.", "Spin–orbit coupling is left out, which can move the gradients at and beside Ce and Sn. In our tests it moved some heavy elements' by next to nothing, and Bi's in Bi₂Se₃ by over half.", "The gradient at Ni is less sure than the known error says. In our repeats of gradients over 0.3 × 10²¹ V/m² that passed our other checks, our DFT code's and VASP's sizes differed by over a quarter at 17 of 48 sites of Ni and 12 of 44 of Ir, against 4% of all others.", "The gradients are those of the magnetic state, whose order, uneven filling of the orbitals or slight distortion can give a site a gradient or an asymmetry that the structure's symmetry forbids. Where it makes a site's atoms differ, the largest is given. An NQR line leaves out the hyperfine field of that order, which would split it.", "The remaining notes are on the crystal's structure and ground state.", "r²SCAN leaves the 4f electron of trivalent Ce at the Fermi level, which can make an insulator a metal. A partly filled 4f shell has several states in r²SCAN, and a calculation can end in one that is up to 0.1 eV per atom above the lowest.", "r²SCAN can give a metal moments that are too large, or that the real one lacks, and can choose the wrong order."], "caution": "Some of these results are doubtful; see the notes after them.", "values": {"sites": {"Ce1": {"Vzz_1e21_V_per_m2": null}, "Ce2": {"Vzz_1e21_V_per_m2": null}, "Ni": {"Vzz_1e21_V_per_m2": -1.46, "asymmetry": 0.23, "Vzz_axis": "along b (towards a neighbouring Sn)", "isotope": "61Ni", "quadrupole_coupling_size_MHz": 5.73, "highest_NQR_line_MHz": 2.89}, "Sn1": {"Vzz_1e21_V_per_m2": 20.8, "asymmetry": 0.19}, "Sn2": {"Vzz_1e21_V_per_m2": 11.9, "asymmetry": 0.54}, "Sn3": {"Vzz_1e21_V_per_m2": 19.7, "asymmetry": 0.0}, "Sn4": {"Vzz_1e21_V_per_m2": 20.2, "asymmetry": 0.08}}}, "structure": {"cell": {"a": 4.601, "b": 27.496, "c": 4.581}, "sites": [["Ce", "2a", 0, 0, 0], ["Ce", "4j", 0, 0.3153, 0.5], ["Ni", "4i", 0, 0.1279, 0], ["Sn", "2c", 0.5, 0, 0.5], ["Sn", "4i", 0, 0.2184, 0], ["Sn", "4i", 0, 0.4105, 0], ["Sn", "4j", 0, 0.089, 0.5]], "relaxed_in": "r²SCAN", "starting_structure": "a measured one from the Crystallography Open Database"}, "ground_state": {"method": "r²SCAN", "program": "our DFT code", "energy_above_hull_meV_per_atom": 0, "magnetic_order": "ferrimagnetic", "kind_of_order_is_decided_in_this_method": false}, "notes_on_the_results": {"notes": ["In 10²¹ V/m², Vzz comes out as −0.26 (asymmetry 0.77) at Ce1 and +1.54 (asymmetry 0.29) at Ce2. That isn't given as a value, since the f shell may be partly filled, and this calculation can't be relied on for which of its orbitals are filled.", "By Löwdin's projections, Ni's d orbitals hold 8.95 electrons, and dxy + dx²−y² − (dxz + dyz)/2 − dz² is −0.05, with z along the axis of Vzz. These counts move charge from anions to cations, so they compare only between sites with like neighbours, and to about 0.03 electron. A positive imbalance makes Vzz more positive, but uneven p orbitals, which aren't counted, often outweigh it.", "At Sn1, Sn2, Sn3 and Sn4, a coarser mesh of k-points may change the gradient by up to a quarter, or by 0.04 × 10²¹ V/m² where it is small.", "The remaining notes are on the crystal's structure and ground state.", "The magnetic order is undecided, since the lowest states are too close to rank with confidence.", "A further run with spin–orbit coupling ended with markedly other moments than the ground state's, which may or may not be the coupling's doing."]}, "run_times": {"this_property": ["Our DFT code, r²SCAN single point with electric field gradients, 2 runs (12 atoms, spin-polarised): 5.2 min (324 k-points) and 6.2 min (630 k-points) on 16 vCPUs (AMD EPYC).", "Our DFT code, r²SCAN single point (12 atoms, 324 k-points, spin-polarised): 4.2 min on 16 vCPUs (AMD EPYC).", "Together these used 4.1 vCPU-hours."]}}